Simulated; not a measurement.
{"formula": "Sr4NiRuO8", "space_group": "Cmmm", "property": "magnetic moments under pressure", "method": {"name": "r²SCAN+U (U = 2.4 eV on Ni), from cells of slightly less and more volume with the shape and atoms relaxed, at 0 K", "program": "dft", "known_error": "In our tests of r²SCAN on three strongly magnetic metals, the net moment's fall with pressure was within 12% of the measured one in two of them, but three times too small in YFe₂, and in 29 crystals whose d ln m/d ln V was 1 or more, another meta-GGA found no magnetic order in half, and typically differed by a factor of two in the rest."}, "notes": ["The remaining notes are on the crystal's structure and ground state.", "r²SCAN+U can choose the wrong magnetic order, or give one to a crystal that really has none."], "caution": "The crystal's structure or ground state is in some doubt; see the notes after the results.", "values": {"log_moment_slope_with_log_volume": 0.41, "hydrostatic_bulk_modulus_GPa": 127}, "structure": {"cell": {"a": 5.511, "b": 12.396, "c": 5.506}, "sites": [["Sr", "4i", 0, 0.3558, 0], ["Sr", "4j", 0, 0.1418, 0.5], ["Ni", "2a", 0, 0, 0], ["Ru", "2c", 0.5, 0, 0.5], ["O", "4i", 0, 0.1565, 0], ["O", "4j", 0, 0.3394, 0.5], ["O", "8o", 0.2535, 0, 0.2527]], "relaxed_in": "r²SCAN+U (U = 2.4 eV on Ni)", "starting_structure": "a calculated one, made by putting other elements into a structure from the Materials Project or the Crystallography Open Database and relaxing it with the learned potential PET-OMat"}, "ground_state": {"method": "r²SCAN+U", "program": "dft", "energy_above_hull_meV_per_atom": 0, "magnetic_order": "ferromagnetic", "kind_of_order_is_decided_in_this_method": false}, "notes_on_the_results": {"notes": ["With 2% less and more volume (steps of 0.02 in ln V), and the shape and atoms relaxed, in the same magnetic order, the pressure changes by +2.67 and −2.41 GPa, which is a bulk modulus of 127 GPa. Each 1% of volume changes a by 0.33%, b by 0.32% and c by 0.34%.", "The integral of the spin density's size, which is 0.33 μB per atom, changes by −0.81% when squeezed and by +0.85% when stretched, so d ln m/d ln V is 0.41. The net moment doesn't change.", "The remaining notes are on the crystal's structure and ground state.", "The magnetic order is undecided, since the lowest states are too close to rank with confidence.", "The crystal comes out as a metal with its U, which suits insulators: a U favours moments, and an order of charges or orbitals that would open a gap can be missed.", "The ground state leaves out spin–orbit coupling, which is strong on Ru, and can change or remove the moments, and with them the order and any gap."]}, "run_times": {"this_property": ["r²SCAN+U relaxation in a fixed cell, 6 runs (14 atoms, 504 k-points, spin-polarised): from 31 s (2 steps) to 2.5 min (4 steps) on 16 vCPUs, summing to 6.1 min."]}}